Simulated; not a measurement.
{"formula": "LaMgZn2Al", "space_group": "I-4m2", "property": "electric field gradients and quadrupole couplings", "method": {"name": "r²SCAN", "program": "dft", "known_error": "In our tests on 74 crystals, 83 quadrupole couplings of various elements lay typically 10% from the measured ones, and within 25% four times in five, though small ones can be far off."}, "notes": ["The gradients are for atoms at rest. Vzz is the tensor's principal value of largest size. A coupling is the size of eQVzz/h, for the isotope's tabulated quadrupole moment Q (Stone, IAEA, INDC(NDS)-0833, 2021)."], "caution": "Some of these results are doubtful; see the notes after them.", "structure": {"cell": {"a": 4.364, "c": 11.132}, "sites": [["La", "2a", 0, 0, 0], ["Mg", "2c", 0, 0.5, 0.25], ["Zn", "4e", 0, 0, 0.3888], ["Al", "2d", 0, 0.5, 0.75]], "relaxed_in": "r²SCAN", "starting_structure": "a calculated one from the Alexandria database"}, "values": {"sites": {"La": {"Vzz_1e21_V_per_m2": 7.26, "asymmetry": 0.0, "isotope": "139La", "quadrupole_coupling_size_MHz": 36.1, "highest_NQR_line_MHz": 7.75}, "Mg": {"Vzz_1e21_V_per_m2": -0.85, "asymmetry": 0.0, "isotope": "25Mg", "quadrupole_coupling_size_MHz": 4.1, "highest_NQR_line_MHz": 1.23}, "Zn": {"Vzz_1e21_V_per_m2": -1.42, "asymmetry": 0.17, "isotope": "67Zn", "quadrupole_coupling_size_MHz": 4.2, "highest_NQR_line_MHz": 1.25}, "Al": {"Vzz_1e21_V_per_m2": -0.68, "asymmetry": 0.0, "Vzz_axis": "along c", "isotope": "27Al", "quadrupole_coupling_size_MHz": 2.43, "highest_NQR_line_MHz": 0.728}}}, "ground_state": {"method": "r²SCAN", "program": "dft", "energy_above_hull_meV_per_atom": 8, "magnetic_order": "none"}, "notes_on_the_results": {"notes": ["By Löwdin's projections, Al's p orbital along the axis of Vzz holds 1.05 electrons, and the two across it 1.09 each on average. These counts move charge from anions to cations, so they compare only between sites with like neighbours, and to about 0.03 electron. In our tests an imbalance of under 0.2 electron followed the gradient poorly.", "At La, Mg and Zn, a coarser mesh of k-points may change the gradient by up to a quarter, or by 0.04 × 10²¹ V/m² where it is small."]}, "run_times": {"this_property": ["r²SCAN single point with electric field gradients, 2 runs (5 atoms): 26 s (1,728 k-points) and 45 s (4,000 k-points) on 4 vCPUs (AMD EPYC).", "r²SCAN single point (5 atoms, 864 k-points): 18 s on 4 vCPUs (AMD EPYC).", "Together these used 5.9 vCPU-minutes."]}}